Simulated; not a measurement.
{"formula": "NbFe4Pt", "space_group": "F-43m", "property": "magnetic ground state among collinear orders", "method": {"name": "r²SCAN", "program": "dft", "known_error": "On metals of V to Ni other than oxides and halides in our tests, it told rightly whether a magnet has a net moment or is an antiferromagnet in 82 of 96, made strong magnets' net moments 14% too large on average, and gave moments to 13 of 22 that have no magnetic order. Its competing phases and elements may have used one too. Put on one zero, their energies agreed within 0.13 meV per atom in nine of ten, but about one magnetic run in fifty ended in another state."}, "notes": ["The moments are spins alone, and a site's is that within a sphere whose radius is about 0.4 of its atom's shortest bond.", "The values with spin–orbit coupling rest on a further run, with no atom moved and the spins started along c. All the others leave it out.", "The polarisation is averaged over about 0.1 eV.", "Moments that are too large can reverse the polarisation's sign, as they do in iron.", "r²SCAN puts the magnetic metals Cr, Fe and Co too low in energy beside many of their compounds, so one that has been made can seem unstable, most of all where that element is among its competing phases.", "In our tests r²SCAN made most magnetic metals' net moments too large, a few by over half. A weak moment can be several times too large, and even a large one may not be real."], "caution": "Some of these results are doubtful; see the notes after them.", "structure": {"cell": {"a": 6.804}, "sites": [["Nb", "4a", 0, 0, 0], ["Fe", "16e", 0.6258, 0.6258, 0.6258], ["Pt", "4c", 0.25, 0.25, 0.25]], "relaxed_in": "r²SCAN", "starting_structure": "a calculated one from the Open Quantum Materials Database"}, "values": {"magnetic_order": "ferrimagnetic", "kind_of_order_is_decided_in_this_method": true, "net_moment_μB_per_formula_unit": 9.19, "magnetisation_T": 1.36, "site_moments_μB": {"Nb": -0.81, "Fe": 2.61, "Pt": 0.26}, "spin_polarisation_at_fermi_level_percent": 2, "with_spin_orbit": {"sizes_of_spin_moments_μB": {"Nb": 0.81, "Fe": 2.6, "Pt": 0.26}, "net_spin_moment_μB_per_formula_unit": 9.2}, "without_it_on_the_same_k_points": {"sizes_of_spin_moments_μB": {"Nb": 0.82, "Fe": 2.61, "Pt": 0.26}, "net_spin_moment_μB_per_formula_unit": 9.2}, "list_of_orders": [{"order": "parallel spins on Fe with Nb opposed", "energy_meV_per_magnetic_atom": 0}, {"order": "spins opposed in none of the Fe–Fe pairs at 2.39 Å and half at 2.42 Å", "energy_meV_per_magnetic_atom": 150}, {"order": "spins opposed in none of the Fe–Fe pairs at 2.39 Å and 2/3 at 2.42 Å", "energy_meV_per_magnetic_atom": 199}, {"order": "spins opposed in half of the Fe–Fe pairs at 2.39 Å and none at 2.42 Å", "energy_meV_per_magnetic_atom": 211}]}, "ground_state": {"method": "r²SCAN", "program": "dft", "energy_above_hull_meV_per_atom": 48}, "notes_on_the_results": {"notes": ["By their coarse meshes of k-points, the list's energies can be several meV off.", "This is the lowest state found from nine collinear starts. The list's distances and energies, per Fe, are from rougher runs with fewer k-points, on the structure relaxed from parallel spins. With the two compared states relaxed and with the full k-points, the best other state whose large spins aren't parallel lies 144 meV per Fe higher. The list leaves out further states, from +240 up."]}}